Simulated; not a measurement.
{"formula": "Sr2MnCrO6", "space_group": "Fm-3m", "property": "magnetic ground state among collinear orders", "method": {"name": "r²SCAN+U (U = 1.7 eV on Mn and 1 eV on Cr)", "program": "dft", "known_error": "On oxides and halides with a U in our tests, it told rightly whether a magnet has a net moment or is an antiferromagnet in 158 of 184, missed measured ordered moments by 0.3 μB on average, and gave an order to 10 of 11 that really have none. Its competing phases and elements may have used any of our builds. Put on one zero, their energies agreed within 0.13 meV per atom in nine of ten, but about one magnetic run in fifty ended in another state."}, "notes": ["The moments are spins alone, and a site's is that within a sphere whose radius is about 0.4 of its atom's shortest bond."], "caution": "Some of these results are doubtful; see the notes after them.", "structure": {"cell": {"a": 7.617}, "sites": [["Sr", "8c", 0.25, 0.25, 0.25], ["Mn", "4a", 0, 0, 0], ["Cr", "4b", 0.5, 0.5, 0.5], ["O", "24e", 0.2487, 0, 0]], "relaxed_in": "r²SCAN+U (U = 1.7 eV on Mn and 1 eV on Cr)", "starting_structure": "a calculated one from the Alexandria database"}, "values": {"magnetic_order": "ferrimagnetic", "kind_of_order_is_decided_in_this_method": true, "net_moment_μB_per_formula_unit": 1.0, "magnetisation_T": 0.11, "site_moments_μB": {"Mn": 2.47, "Cr": -1.75, "O": 0.04}, "spin_polarisation_at_fermi_level_percent": -100, "whole_band_gap_of_the_insulating_spin_eV": 1.41, "list_of_orders": [{"order": "the ground state's order (spins opposed in all of the Cr–Mn pairs at 3.81 Å)", "energy_meV_per_magnetic_atom": -97}, {"order": "spins opposed in 2/3 of the Cr–Mn pairs at 3.81 Å", "energy_meV_per_magnetic_atom": -67}, {"order": "spins opposed in 1/3 of the Cr–Mn pairs at 3.81 Å", "energy_meV_per_magnetic_atom": -36}, {"order": "parallel spins", "energy_meV_per_magnetic_atom": 0}]}, "ground_state": {"method": "r²SCAN+U", "program": "dft", "energy_above_hull_meV_per_atom": 37}, "notes_on_the_results": {"notes": ["By their coarse meshes of k-points, the list's energies can be several meV off.", "The polarisation is averaged over about 0.1 eV, and is negative since it favours the minority spin.", "The crystal's relaxation began in space group C2/m with 10 atoms in the primitive cell, and ended within 0.03 Å of the higher symmetry of space group Fm-3m.", "Spins are opposed in all of the Cr–Mn pairs at 3.81 Å and in none of the Cr–Cr pairs at 5.39 Å. The pairs that O bridges at over 140° are Cr–O–Mn at 3.81 Å (180°), all opposed.", "This is the lowest state found from 19 collinear starts. The list's distances and energies, per Mn or Cr atom, are from rougher runs with fewer k-points, on one structure close to the final one. With the two compared states relaxed and with the full k-points, this state lies 88 meV per Mn or Cr atom below parallel spins.", "The electrons with a U may settle in several states, and this is the lowest that a search found in this cell.", "It is a half-metal, with its gap in the majority spin.", "The crystal comes out as a metal with its U, which suits insulators: a U favours moments, and an order of charges or orbitals that would open a gap can be missed."]}}